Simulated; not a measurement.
{"formula": "In7GaP8", "space_group": "F-43m", "property": "point defect", "of": {"defect": "Ga on In's site", "site": ["In", "4a", 0, 0, 0]}, "method": {"name": "HSE06 supercell at one k-point, with the atoms held where r²SCAN+rVV10 left them after a search in PBEsol, and corrected for its size", "program": "VASP 6.6.1, with our DFT code for the band gap and the permittivities, and pydefect 0.10.1 for the correction", "known_error": "This sort of defect wasn't checked systematically, but donors' levels deeper than 0.1 eV were 0.3 eV from measured ones on average, and anion vacancies' 0.5 eV."}, "notes": ["VASP then ran HSE06 on one of the defect's structures and on the perfect cell, with the atoms held. Those are the states that were stable in r²SCAN or might become so, and the hybrid hasn't tested any other charge. The valence-band top is the perfect cell's highest level, moved by r²SCAN's step from its k-point to the true top, and the gap of 1.4 eV is HSE06's by our DFT code.", "An electron that might trap itself beside it wasn't sought. Only the nearest neighbours are listed, so longer bonds may be left out."], "caution": "The crystal's structure or ground state is in some doubt; see the notes after the results.", "structure": {"cell": {"a": 11.661}, "sites": [["In", "4a", 0, 0, 0], ["In", "24g", 0.0004, 0.25, 0.25], ["Ga", "4b", 0.5, 0.5, 0.5], ["P", "16e", 0.3804, 0.3804, 0.3804], ["P", "16e", 0.875, 0.875, 0.875]], "relaxed_in": "r²SCAN+rVV10", "starting_structure": "an ordered model of a disordered alloy, made by putting other elements into a structure from the Materials Project or the Crystallography Open Database and relaxing it with the learned potential PET-OMat"}, "values": {"host_band_gap_eV": 1.41, "stable_charges": [0], "transition_levels": []}, "ground_state": {"method": "r²SCAN+rVV10", "program": "our DFT code", "energy_above_hull_meV_per_atom": 14, "magnetic_order": "none"}, "notes_on_the_results": {"notes": ["Charges from +2 to −2 were calculated, in a supercell of 64 atoms whose images lie 11.7 Å apart. There, at one mean-value k-point, away from Γ, VASP relaxed 16 defect structures with PBEsol, and then, with r²SCAN+rVV10, the best at each charge that the defect held. A relaxation stops, often at its first step in the second functional, once it is predicted to gain under 4 meV more in the first or 8 meV in the second, and that gain is counted. One that runs out of steps may have up to 50 meV left. The size correction (after Kumagai and Oba) uses a static permittivity of 12.5. Of two sites it is on the one that is lowest at a charge of 0, by 0.13 eV in PBEsol. Its other charges were started only there, and on another site its levels may differ.", "The defect is neutral at every Fermi level, with no level found in the gap. No positive state was found to be stable in the gap. No negative state was found to be stable in the gap.", "Counting from the valence-band top, the study from r²SCAN+rVV10's energies, in the same gap, has no level in the gap.", "At a charge of 0, it has 4 P at 2.37 Å, where In had 4 P at 2.52 Å.", "The remaining notes are on the crystal's structure and ground state.", "At its size, the gap in r²SCAN+rVV10 is typically 20 to 40% too narrow, by our tests, and can be under half the real one."]}, "run_times": {"this_property": ["Our DFT code, r²SCAN single point, 2 runs (16 atoms): 5 s (3×3×3 k-mesh) and 8 s (5×5×5 k-mesh) on 4 vCPUs (AMD EPYC).", "Our DFT code, r²SCAN single point with band energies, 3 runs (16 atoms): from 6 s (3×3×3 k-mesh, bands at 2 k-points) to 12 s (3×3×3 k-mesh, bands at 22 k-points) on 4 vCPUs (AMD EPYC), summing to 28 s.", "Our DFT code, HSE06 single point (16 atoms, 4×4×4 k-mesh): 46 s on 16 vCPUs (AMD EPYC).", "Our DFT code, r²SCAN DFPT Γ-point phonons, permittivity and Born charges with their ground state (16 atoms, 4×4×4 k-mesh, 6×6×6 k-mesh for the density and further k-points of its own for the field's response): 83 s on 16 vCPUs (AMD EPYC).", "pydefect, finite-size charge corrections, 14 runs: 2 to 3 s each on 4 vCPUs (AMD EPYC), summing to 31 s.", "Its runs, timed or not, include those on the perfect crystal, and the semilocal search for the defect's structures."]}}